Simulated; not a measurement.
{"formula": "Ti5NbC6", "space_group": "C2/m", "property": "Bader charges", "method": {"name": "r²SCAN, with Bader's analysis of the density", "program": "our DFT code", "known_error": "In our tests on over 100 crystals, our DFT code's and VASP's mean charges of an element differed by 0.01 e in the median, and by about 0.3 e at most, in perchlorates, where our DFT code's match a calculation with all the electrons."}, "notes": ["A Bader charge is not an oxidation state: in a salt it's usually smaller, and in an alloy it also counts how the atoms share the space.", "Our own script averages the atoms' charges, and gives any maximum of the density on a bond between two like atoms of a non-metal or metalloid to those atoms.", "Electrons between the atoms, as in an electride, count as an atom's unless the density has a maximum there."], "structure": {"cell": {"a": 5.335, "b": 9.239, "c": 5.334, "beta": 109.47}, "sites": [["Ti", "2a", 0, 0, 0], ["Ti", "4g", 0, 0.3326, 0], ["Ti", "4h", 0, 0.1665, 0.5], ["Nb", "2d", 0, 0.5, 0.5], ["C", "4i", 0.2479, 0, 0.7513], ["C", "8j", 0.2481, 0.1679, 0.2481]], "relaxed_in": "r²SCAN", "starting_structure": "a calculated one from the Alexandria database"}, "values": {"mean_charges_e": {"Ti": 1.79, "Nb": 1.93, "C": -1.81}, "mean_basin_volumes_Å3": {"Ti": 7.8, "Nb": 10.4, "C": 12.4}}, "ground_state": {"method": "r²SCAN", "program": "our DFT code", "energy_above_hull_meV_per_atom": 0, "magnetic_order": "none"}, "run_times": {"this_property": ["Our DFT code, r²SCAN single point with Bader charges (12 atoms, 9×9×9 k-mesh): 10 s on 16 vCPUs (AMD EPYC)."]}}